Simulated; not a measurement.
{"formula": "YCuSe2", "space_group": "P2/m", "property": "point defect", "of": {"defect": "interstitial Cu"}, "method": {"name": "r²SCAN supercell at one k-point, searched from several starting structures in PBEsol, corrected for its size, and set against HSE06's band edges", "program": "VASP 6.6.1, with our DFT code for the band edges and the permittivity, and pydefect 0.10.1 for the correction"}, "notes": ["Charges from +3 to −1 were calculated, in a supercell of 48 atoms whose images lie 9.5 Å apart. There, at one mean-value k-point, away from Γ, VASP relaxed eleven defect structures with PBEsol, and then, with r²SCAN, the best at each charge that the defect held. A relaxation stops, often at its first step in the second functional, once it is predicted to gain under 4 meV more in the first or 8 meV in the second, and that gain is counted. One that runs out of steps may have up to 50 meV left. The size correction (after Kumagai and Oba) uses a static permittivity of 11.6 to 17.1 by axis.", "Where Cu has a partly filled d or f shell, its levels are less sure, since r²SCAN misplaces such a shell.", "Only its likeliest places were calculated, so a lower one may have been missed. Only the nearest neighbours are listed, so longer bonds may be left out.", "The remaining notes are on the crystal's structure and ground state.", "r²SCAN puts Cu's and Ag's filled d levels too high, so such a compound's gap is typically 0.6 to 1.1 eV too narrow, and can close."], "caution": "Some of these results are doubtful; see the notes after them.", "values": {"host_band_gap_eV": 1.61, "stable_charges": [1, 0], "transition_levels": [{"charges": "+1/0", "above_valence_band_eV": 1.58, "below_conduction_band_eV": 0.02, "kind": "shallow donor"}], "formation_energy_with_fermi_level_at_valence_band_top_eV": {"+1": -0.3, "0": 1.28}, "formation_energy_with_fermi_level_in_mid_gap_eV": 0.5, "growth_for_these_energies": {"favours_the_defect": "most", "chemical_potentials_from_elements_at_0_K_eV": {"Cu": 0.0}, "in_equilibrium_with": ["the phases into which the crystal would decompose, in its place", "elemental Cu"]}}, "structure": {"cell": {"a": 6.448, "b": 4.07, "c": 7.048, "beta": 91.22}, "sites": [["Y", "1a", 0, 0, 0], ["Y", "1f", 0, 0.5, 0.5], ["Cu", "2m", 0.3663, 0, 0.3397], ["Se", "2m", 0.2532, 0, 0.6718], ["Se", "2n", 0.2557, 0.5, 0.1711]], "relaxed_in": "r²SCAN", "starting_structure": "a calculated one from the Alexandria database"}, "ground_state": {"method": "r²SCAN", "program": "our DFT code", "energy_above_hull_meV_per_atom": 7, "magnetic_order": "none"}, "notes_on_the_results": {"notes": ["Aligned by the mean electrostatic potential, HSE06's valence-band top lies 0.48 eV below r²SCAN's, and its conduction-band bottom 0.07 eV above r²SCAN's, whose gap is 1.05 eV with the supercell's settings. Unless it is said below, a deep level stays put while those edges move, so its depth changes by that edge's shift.", "The level (+1/0) is shallow: no deeper state of its electron was found by a search that began in PBEsol, and a hydrogen-like model with a calculated band mass of 0.39 free-electron masses binds it by roughly 0.024 eV.", "At a charge of +1, it has 4 Se at 2.43 to 2.51 Å.", "These energies put the crystal 7 meV per atom above its competing phases of other formulas, which is within the functional's error, so it is taken as level with them, which narrows the chemical potentials' range or fixes them.", "With the Fermi level at the valence-band top, the formation energy is 3.88 eV at a charge of −1. By these runs that charge is never stable, and in a larger cell the defect may not keep it.", "With the Fermi level less than 0.30 eV above the valence-band top its energy is below zero, so it would form until it had pushed the Fermi level back.", "Another form of this crystal is 4 meV per atom lower, so this one may be unstable to a distortion that this supercell can't hold."], "on_the_method": {"known_error": "This sort of defect wasn't checked systematically, but donors' levels deeper than 0.1 eV were 0.4 eV from measured ones on average, and anion vacancies' 0.6 eV; formation energies were 0.5 eV off for Schottky and Frenkel pairs, nearly all in halides, and a like calculation of neutral oxygen vacancies was 0.8 eV off."}}, "run_times": {"this_property": ["Our DFT code, r²SCAN single point (8 atoms, 48 k-points): 9 s on 4 vCPUs (Intel Xeon).", "Our DFT code, HSE06 single point with band energies (8 atoms, 105 k-points, bands at 3 k-points): 3.4 min on 16 vCPUs (Intel Xeon).", "Our DFT code, r²SCAN single point with band energies (8 atoms, 96 k-points, bands at 4 k-points): 24 s on 4 vCPUs (Intel Xeon).", "Our DFT code, r²SCAN DFPT Γ-point phonons, permittivity and Born charges with their ground state (8 atoms, 128 k-points, 432-point k-mesh for the density and further k-points of its own for the field's response): 4.1 min on 16 vCPUs (Intel Xeon).", "pydefect, finite-size charge corrections, 12 runs: 2 to 3 s each on 4 vCPUs (AMD EPYC), summing to 31 s.", "Its runs, timed or not, include those on the perfect crystal, and any on an element, but not those behind its hull of competing phases."]}}